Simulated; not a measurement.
{"material": "AlN with B on 12.5% of the cation sites and Y on 12.5% of the cation sites, stress-free", "wanted": "its permittivity, stiffness and piezoelectric constants", "series": ["AlN with n B on cation sites and n Y on cation sites, in a cell of 48 formula units, stress-free: the number n changes", "AlN with 6 X on cation sites and 6 Y on cation sites, in a cell of 48 formula units, stress-free: the element X changes", "AlN with 6 B on cation sites and 6 X on cation sites, in a cell of 48 formula units, stress-free: the element X changes"], "method": "Plane-wave PAW DFT in our DFT code, at 0 K, in a neutral periodic cell of 48 formula units, Al36B6Y6N48, with a smooth cutoff centred at 570 eV (510 in HSE06). Structures were searched with the learned potential PET-MAD, and relaxed on the forces of r²SCAN+rVV10. The cations are in one fixed quasi-random arrangement. The cell's a and c are relaxed, and it keeps its hexagonal shape. Values in r²SCAN, PBEsol, LDA and HSE06 are each relaxed again in that functional, on its own lattice. Gaps are between the last filled and the first empty level on four k-points that include Γ, after a search for lower electronic states. Optical permittivities and Born charges are by perturbation theory, on k-points that our DFT code refines. The ions' harmonic response, the stiffness and the Berry phases are by finite differences on the k-point (¼, ¼, ¼), and in HSE06 on those four points.", "definitions": "Permittivities are relative and at fixed strain, stiffnesses are at fixed field, and piezoelectric constants are the proper ones. All are those of one domain, with no part from moving walls, hopping defects or a change of phase. Axis 3 is c, from a cation to the anion that it bonds along c, and the tensors are averaged about it. d33f = e33/C33 and e31f = e31 − e33·C13/C33 are a clamped film's, kt² = e33²/(e33² + ε₀·ε33·C33), and the sound speed is the longitudinal one at open circuit. The effective polar frequency is that at which one vibration with all the Born charges' strength would give the ions' part of the permittivity. The shifts are means along axis 3, for a field or a strain along it, and linearity is tested only there. Coordinations are Hoppe's effective ones.", "known_errors": ["Mean errors of r²SCAN+rVV10 against measurements at room temperature, with marks that were set beforehand: undoped wurtzites' stiffness, 5% on 15 values (mark 10%); undoped wurtzites' piezoelectric constants, 17% on 6 values (mark 20%); undoped wurtzites' static permittivity, 8% on 5 values (mark 15%); AlScN's stiffness, 5% on 14 values (mark 10%) and 8% on 6 changes with doping (mark 50%); AlScN's piezoelectric constants e, 10% on 11 values (mark 20%) and 22% on 2 changes with doping (mark 50%); AlScN's piezoelectric constants d, 13% on 7 values (mark 30%); d33 in wurtzite alloys other than AlScN, 57% on 4 values (mark 30%), which misses; their gain in d33, 37% on 6 changes with doping (mark 50%); AlN alloys' coupling, 36% on 7 values (mark 30%) and 65% on 2 changes with doping (mark 50%), which misses; AlN alloys' sound speed, 6% on 5 values (mark 7%) and 20% on 3 changes with doping (mark 50%); AlN alloys' static permittivity, 19% on 8 values (mark 20%); wurtzites' optical permittivity, 12% on 11 values (mark 10%) and 37% on 5 changes with doping (mark 50%), which misses.", "For AlN and its alloys alone, the sizes were off by these amounts: static permittivity −35 to +15% (9 values); constants e −13 to +24% (14 values); constants d −22 to +28% (9 values); coupling −4 to +94% (7 values); stiffness −16 to +14% (19 values); optical permittivity −6 to −3% (3 values).", "Most alloys' measured values are films' or resonators', and laboratories differ by up to about half, so that error may not all be the method's. Strained films, GaN's piezoelectric constants and hosts other than AlN, GaN and ZnO weren't checked against measurements.", "Against denser k-meshes, in three alloys, the semilocal permittivities, stiffnesses and e33 moved by 0.2% at most, and the shears' e by under 2%.", "In 8 polar cells VASP, along our DFT code's patterns of shifts, differed on average by 12.6% in the ions' part of ε33, 1.2% in e33 and 0.3% in C33.", "In 12 nitride alloys, the standard deviation between two or three quasi-random arrangements was 0 to 8% in e33, 1 to 12% in d33f and 0 to 5% in ε33."], "phases": {"wurtzite": {"static_permittivity_33": {"r²SCAN+rVV10": 11.23, "r²SCAN": 11.22, "PBEsol": 12.44, "LDA": 11.88, "HSE06": 11.12}, "static_permittivity_11": {"r²SCAN+rVV10": 9.88, "r²SCAN": 9.9, "PBEsol": 10.47, "LDA": 10.3, "HSE06": 9.66}, "optical_permittivity_33": {"r²SCAN+rVV10": 4.83, "r²SCAN": 4.8, "PBEsol": 5.3, "LDA": 5.21, "HSE06": 4.66}, "optical_permittivity_11": {"r²SCAN+rVV10": 4.73, "r²SCAN": 4.71, "PBEsol": 5.18, "LDA": 5.12, "HSE06": 4.56}, "e33_C_per_m2": {"r²SCAN+rVV10": 1.63, "r²SCAN": 1.61, "PBEsol": 1.4, "LDA": 2.02, "HSE06": 1.66}, "e31_C_per_m2": {"r²SCAN+rVV10": -0.63, "r²SCAN": -0.6, "PBEsol": -0.68, "LDA": -0.62, "HSE06": -0.63}, "e15_C_per_m2": {"r²SCAN+rVV10": -0.44, "r²SCAN": -0.42, "PBEsol": -0.46, "LDA": -0.44, "HSE06": -0.43}, "d33_pm_per_V": {"r²SCAN+rVV10": 9.6, "r²SCAN": 9.2, "PBEsol": 11.7, "LDA": 12.0, "HSE06": 9.8}, "d31_pm_per_V": {"r²SCAN+rVV10": -4.2, "r²SCAN": -4.0, "PBEsol": -5.1, "LDA": -5.0, "HSE06": -4.3}, "d15_pm_per_V": {"r²SCAN+rVV10": -5.0, "r²SCAN": -4.7, "PBEsol": -5.6, "LDA": -4.7, "HSE06": -4.8}, "d33f_pm_per_V": {"r²SCAN+rVV10": 5.9, "r²SCAN": 5.77, "PBEsol": 6.38, "LDA": 7.29, "HSE06": 6.04}, "e31f_C_per_m2": {"r²SCAN+rVV10": -1.34, "r²SCAN": -1.28, "PBEsol": -1.42, "LDA": -1.56, "HSE06": -1.36}, "thickness_coupling_kt2_percent": {"r²SCAN+rVV10": 8.8, "r²SCAN": 8.6, "PBEsol": 7.5, "LDA": 12.3, "HSE06": 9.2}, "C33_GPa": {"r²SCAN+rVV10": 277, "r²SCAN": 279, "PBEsol": 220, "LDA": 278, "HSE06": 275}, "C11_GPa": {"r²SCAN+rVV10": 295, "r²SCAN": 293, "PBEsol": 276, "LDA": 291, "HSE06": 296}, "C12_GPa": {"r²SCAN+rVV10": 130, "r²SCAN": 125, "PBEsol": 126, "LDA": 139, "HSE06": 128}, "C13_GPa": {"r²SCAN+rVV10": 121, "r²SCAN": 119, "PBEsol": 116, "LDA": 129, "HSE06": 121}, "C44_GPa": {"r²SCAN+rVV10": 88, "r²SCAN": 89, "PBEsol": 82, "LDA": 92, "HSE06": 90}, "sound_speed_along_c_km_per_s": {"r²SCAN+rVV10": 9.2, "r²SCAN": 9.25, "PBEsol": 8.15, "LDA": 9.28, "HSE06": 9.19}, "gap_eV": {"r²SCAN+rVV10": 3.1, "r²SCAN": 3.07, "PBEsol": 2.64, "LDA": 2.56, "HSE06": 3.8}, "lattice_constants_A": {"r²SCAN+rVV10": [3.163, 4.99], "r²SCAN": [3.168, 4.999], "PBEsol": [3.17, 4.981], "LDA": [3.154, 4.895], "HSE06": [3.166, 4.982]}, "what_explains_them_in_r²SCAN+rVV10": {"c_over_a": 1.578, "mean_u": 0.3815, "least_and_most_buckling_of_a_column_A": [0.4, 0.84], "volume_per_cation_site_A3": 21.62, "density_g_per_cm3": 3.587, "by_element": {"Al": {"coordination": 3.9, "bond_A": 1.897, "bader_charge_e": 2.49, "born_charge_11_33_e": [2.59, 2.72], "shift_against_N_pm_per_MV_per_cm": 0.24, "shift_against_N_pm_per_percent_of_strain": 0.88}, "Y": {"coordination": 4.0, "bond_A": 2.2, "bader_charge_e": 1.98, "born_charge_11_33_e": [3.33, 3.4], "shift_against_N_pm_per_MV_per_cm": 0.48, "shift_against_N_pm_per_percent_of_strain": 2.82}, "B": {"coordination": 3.1, "bond_A": 1.53, "bader_charge_e": 2.24, "born_charge_11_33_e": [2.23, 2.44], "shift_against_N_pm_per_MV_per_cm": 0.17, "shift_against_N_pm_per_percent_of_strain": -0.45}, "N": {"coordination": 3.0, "bond_A": 1.796, "bader_charge_e": -2.4, "born_charge_11_33_e": [-2.64, -2.77]}}, "largest_shear_stress_that_the_held_shape_leaves_GPa": 2.3, "effective_polar_frequency_11_33_per_cm": [584, 550], "ions'_part_of_the_permittivity_33": {"linear": 6.4, "between fields of ±1 MV/cm": 6.39}, "with_the_ions_clamped": {"e33_C_per_m2": -0.52, "C33_GPa": 440}, "ions'_part_of_e33_C_per_m2": {"linear": 2.16, "between strains of ±0.5%": 2.15}}}}, "changes": {"from": "AlN, stress-free", "the wurtzite phase's static permittivity along c": {"r²SCAN+rVV10": 2.08, "r²SCAN": 2.05, "PBEsol": 2.65, "LDA": 2.35, "HSE06": 1.97, "methods_agree_on_the_sign": "yes"}, "the wurtzite phase's e33, in C/m²": {"r²SCAN+rVV10": 0.12, "r²SCAN": 0.15, "PBEsol": -0.19, "LDA": 0.38, "HSE06": 0.13, "methods_agree_on_the_sign": "no"}, "the wurtzite phase's d33 with its plane clamped, in pm/V": {"r²SCAN+rVV10": 1.98, "r²SCAN": 1.96, "PBEsol": 1.9, "LDA": 2.86, "HSE06": 2.02, "methods_agree_on_the_sign": "yes"}, "the wurtzite phase's thickness coupling kt², in %": {"r²SCAN+rVV10": 2.0, "r²SCAN": 2.2, "PBEsol": -0.1, "LDA": 4.4, "HSE06": 2.1, "methods_agree_on_the_sign": "too close to tell"}, "the wurtzite phase's C33, in GPa": {"r²SCAN+rVV10": -107, "r²SCAN": -105, "PBEsol": -134, "LDA": -93, "HSE06": -106, "methods_agree_on_the_sign": "yes"}}, "r²SCAN+rVV10_structure_of_the_wurtzite_phase": {"cell_A": [[9.49, 0.0, 0.0], [0.0, 10.958, 0.0], [0.0, 0.0, 9.98]], "fractional_positions": {"Al": "0.9978 0.0130 0.0024; 0.1628 0.2398 0.9940; 0.0002 0.1644 0.2517; 0.1702 0.4074 0.2414; 0.9914 0.0032 0.4993; 0.1571 0.2456 0.5018; 0.9981 0.1681 0.7510; 0.1784 0.4104 0.7619; 0.0078 0.5023 0.9960; 0.0074 0.6772 0.2523; 0.1743 0.9324 0.2533; 0.9993 0.4972 0.5097; 0.1681 0.7625 0.5148; 0.9982 0.6664 0.7485; 0.1487 0.9303 0.7337; 0.3301 0.1599 0.2562; 0.5047 0.3977 0.2533; 0.4959 0.2265 0.5139; 0.3451 0.4862 0.9961; 0.5004 0.7694 0.9732; 0.4954 0.9282 0.2329; 0.4992 0.7512 0.5141; 0.4712 0.9211 0.7344; 0.8343 0.2452 0.0007; 0.6681 0.1567 0.2532; 0.6687 0.9841 0.4943; 0.8261 0.2440 0.5095; 0.6623 0.1442 0.7476; 0.8316 0.4099 0.7570; 0.6679 0.5074 0.9960; 0.8355 0.7524 0.9985; 0.8447 0.9178 0.2445; 0.6630 0.4874 0.5220; 0.8360 0.7465 0.5094; 0.6676 0.6680 0.7484; 0.8232 0.9166 0.7542", "Y": "0.1849 0.7656 0.9695; 0.4929 0.2216 0.9791; 0.3280 0.6670 0.2407; 0.3361 0.4935 0.5112; 0.8395 0.4207 0.2515; 0.6547 0.6870 0.2572", "B": "0.3014 0.0041 0.9328; 0.2790 0.0303 0.5161; 0.3266 0.1580 0.7410; 0.5134 0.4562 0.7827; 0.3900 0.6403 0.7800; 0.7226 0.0149 0.0171", "N": "0.0040 0.0054 0.1915; 0.1654 0.2428 0.1864; 0.9915 0.1668 0.4435; 0.1446 0.4033 0.4310; 0.9798 0.0071 0.6876; 0.1813 0.2467 0.6919; 0.9956 0.1732 0.9385; 0.1742 0.4086 0.9455; 0.0320 0.5177 0.1821; 0.1505 0.7750 0.1958; 0.0028 0.6654 0.4482; 0.1753 0.9396 0.4545; 0.0104 0.4945 0.7000; 0.1490 0.7648 0.7012; 0.9868 0.6607 0.9334; 0.1558 0.9546 0.9206; 0.3322 0.0080 0.1908; 0.5012 0.2346 0.2058; 0.3188 0.1501 0.4496; 0.5200 0.3908 0.4447; 0.3089 0.0193 0.6632; 0.4785 0.2100 0.7063; 0.3017 0.1399 0.8994; 0.5137 0.4216 0.9228; 0.3418 0.4686 0.1852; 0.4875 0.7789 0.1524; 0.3310 0.6847 0.4581; 0.5330 0.8910 0.4154; 0.3714 0.5070 0.7290; 0.4840 0.7375 0.7095; 0.3670 0.6467 0.9233; 0.4213 0.9204 0.9114; 0.6821 0.9998 0.1638; 0.8321 0.2317 0.1884; 0.6675 0.1519 0.4465; 0.8311 0.4138 0.4760; 0.6542 0.9811 0.6857; 0.8239 0.2442 0.6997; 0.6954 0.1295 0.9408; 0.8355 0.4144 0.9514; 0.6436 0.4979 0.1803; 0.8510 0.7574 0.1846; 0.6650 0.6545 0.4826; 0.8411 0.9090 0.4363; 0.6510 0.4911 0.7150; 0.8316 0.7510 0.6976; 0.6698 0.6763 0.9395; 0.8252 0.9257 0.9502"}}, "run_times": ["one phase's search with PET-MAD, and its r²SCAN+rVV10 relaxations in our DFT code, 2 runs (96 atoms): 220 to 522 s each on 8 vCPUs (Intel Xeon).", "r²SCAN+rVV10 relaxations and responses to fields and strains, for 1 phase, in our DFT code (96 atoms): 831 s on 16 vCPUs (Intel Xeon).", "the phases relaxed again in r²SCAN, in our DFT code, with steps from PET-MAD (96 atoms): 62 s on 8 vCPUs (Intel Xeon).", "r²SCAN relaxations and responses to fields and strains, for 1 phase, in our DFT code (96 atoms): 650 s on 16 vCPUs (Intel Xeon).", "the phases relaxed again in PBEsol, in our DFT code, with steps from PET-MAD (96 atoms): 34 s on 8 vCPUs (AMD EPYC).", "PBEsol relaxations and responses to fields and strains, for 1 phase, in our DFT code (96 atoms): 376 s on 16 vCPUs (Intel Xeon).", "the phases relaxed again in LDA, in our DFT code, with steps from PET-MAD (96 atoms): 121 s on 8 vCPUs (Intel Xeon).", "LDA relaxations and responses to fields and strains, for 1 phase, in our DFT code (96 atoms): 248 s on 16 vCPUs (Intel Xeon).", "HSE06 relaxations and responses to fields and strains, for 1 phase, in our DFT code (96 atoms): 4,159 s on 16 vCPUs (Intel Xeon)."]}